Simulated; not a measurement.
{"formula": "Sc4Al3Ge", "space_group": "Pmm2", "property": "relaxed structure and formation energy", "method": {"name": "r²SCAN", "program": "dft", "known_error": "On alloys and other crystals with few anions or none in our tests, it missed measured formation enthalpies by 0.05 eV per atom and volumes by 1.5% on average. Its competing phases and elements may have used any of our builds. Put on one zero, their energies agreed within 0.13 meV per atom in nine of ten, but about one magnetic run in fifty ended in another state."}, "notes": ["A learned potential took the relaxation's first steps, and DFT finished it. No distortion of lower symmetry was looked for, except any that an order of spins or orbitals brings, so the crystal may be unstable against one.", "The hull is built from a list of measured and predicted phases of these elements, in the same method. Most of those were relaxed by a learned potential and then loosely by DFT, which in a few left the potential's cell as it was.", "In our tests the cohesive energies of 22 transition metals missed by 0.4 eV per atom on average, and a compound carries its elements' errors in proportion.", "The states at the Fermi level are averaged over about 0.1 eV.", "A label such as Sc1 counts that element's sites, in the structure's order.", "The formation energy is relative to hcp Sc (ferromagnetic in r²SCAN, unlike the real metal; the moments lower that metal by about 40 meV per Sc atom), fcc Al and diamond Ge.", "Our list of phases has no other structure of this formula, so none was compared."], "structure": {"cell": {"a": 3.881, "b": 4.101, "c": 10.36}, "sites": [["Sc", "1a", 0, 0, 0], ["Sc", "1b", 0, 0.5, 0.4966], ["Sc", "1c", 0.5, 0, 0.2728], ["Sc", "1d", 0.5, 0.5, 0.7791], ["Al", "1a", 0, 0, 0.7201], ["Al", "1b", 0, 0.5, 0.214], ["Al", "1c", 0.5, 0, 0.557], ["Ge", "1d", 0.5, 0.5, 0.0538]], "relaxed_in": "r²SCAN", "before_relaxation": {"source": "a guess, made by putting other elements into a known structure and scaling its cell", "space_group": "Pmm2", "cell": {"a": 3.885, "b": 4.134, "c": 10.338}, "sites": [["Sc", "1a", 0, 0, 0], ["Sc", "1b", 0, 0.5, 0.4993], ["Sc", "1c", 0.5, 0, 0.2741], ["Sc", "1d", 0.5, 0.5, 0.7767], ["Al", "1a", 0, 0, 0.7219], ["Al", "1b", 0, 0.5, 0.2216], ["Al", "1c", 0.5, 0, 0.5544], ["Ge", "1d", 0.5, 0.5, 0.0531]]}}, "values": {"formation_energy_eV_per_atom": -0.532, "energy_above_hull_meV_per_atom": 107, "cohesive_energy_eV_per_atom": 4.38, "band_gap_eV": 0.0, "states_at_fermi_level_per_eV_per_atom": 0.76, "unenhanced_sommerfeld_coefficient_mJ_per_K2_per_mol_of_atoms": 1.79, "density_g_per_cm3": 3.36, "volume_Å3_per_atom": 20.61, "magnetic_order": "none", "dimensions_of_bonding": 3, "is_polar": true, "nearest_neighbours_Å": {"Al–Ge": 2.55, "Al–Al": 2.57, "Sc–Ge": 2.85, "Sc–Al": 2.89}, "neighbours": {"Sc1": "4 Ge at 2.88 Å, 3 Al (1 at 2.90 and 2 at 3.02 Å) and 6 Sc (2 at 3.43 and 4 at 3.63 Å)", "Sc2": "7 Al (4 at 2.89, 1 at 2.93 and 2 at 3.09 Å) and 6 Sc (2 at 3.51 and 4 at 3.65 Å)", "Sc3": "5 Al (4 at 2.89 and 1 at 2.94 Å), 2 Ge at 3.06 Å and 6 Sc (2 at 3.43 and 4 at 3.65 Å)", "Sc4": "1 Ge at 2.85 Å, 6 Al (4 at 2.89 and 2 at 3.08 Å) and 6 Sc (2 at 3.51 and 4 at 3.63 Å)", "Al1 and Al3": "2 Al at 2.57 Å (98° apart) and 7 Sc at 2.89 to 3.09 Å", "Al2": "2 Ge at 2.55 Å (99° apart) and 7 Sc (4 at 2.89, 1 at 2.93 and 2 at 3.02 Å)", "Ge": "2 Al at 2.55 Å (99° apart) and 7 Sc (1 at 2.85, 4 at 2.88 and 2 at 3.06 Å)"}, "shortest_distances_of_other_pairs_Å": {"Ge–Ge": 3.88}, "lowest_mixture_of_other_formulas": [{"formula": "ScAl", "space_group": "Pbam", "share_of_atoms": 0.417, "formation_energy_eV_per_atom": -0.479, "structure_is_from": "OQMD"}, {"formula": "Sc5Ge3", "space_group": "P6_3/mcm", "share_of_atoms": 0.333, "formation_energy_eV_per_atom": -0.919, "structure_is_from": "the Materials Project"}, {"formula": "ScAl2", "space_group": "Fd-3m", "share_of_atoms": 0.25, "formation_energy_eV_per_atom": -0.53, "structure_is_from": "the Materials Project"}], "energy_above_that_mixture_meV_per_atom": 107}, "notes_on_the_results": {"notes": ["No lower state came from starting with parallel or opposed spins."]}, "run_times": {"relaxation_and_ground_state": ["The learned potential PET-MAD, first guess at the structure, which DFT may not use (8 atoms): 16 s on 4 vCPUs (AMD EPYC).", "r²SCAN single point, 11 runs (8 atoms): from 10 s (196 k-points, light settings) to 34 s (196 k-points, spin-polarised, light settings) on 4 vCPUs (AMD EPYC), summing to 4.6 min.", "r²SCAN relaxation (8 atoms, 240 k-points, 6 steps): 11 s on 16 vCPUs (AMD EPYC).", "r²SCAN single point with band energies (8 atoms, 288 k-points, bands at 249 k-points): 11 s on 16 vCPUs (AMD EPYC).", "Together these used 25 vCPU-minutes."]}}